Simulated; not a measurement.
{"material": "amorphous SiO₂/largely crystalline HfO₂ with an oxide layer of Ba, at 3.6×10¹⁴ cations/cm²", "family": "thinner and thicker dipole layers between amorphous silica and largely crystalline hafnia", "design": {"dopant": "Ba", "codopant": null, "share": 50, "cations": 4}, "added_cations_1e14_per_cm2": {"Ba": 3.63}, "method": "Learned potentials made this structure. NEP89 quenched the two films, and PET-MAD relaxed them, and then, with every mass set to 25 u, melted the middle of the stack at 5000 K, held it at 3200 K for 4.5 ps, cooled it to 1400 K in 9 ps and then to 100 K, and relaxed it. r²SCAN at 500 eV (PAW, Γ point, dipole correction) then relaxed it for up to 12 steps, towards 0.12 eV/Å. Atoms tagged 0 stayed where the potentials put them, and those tagged 2 moved as one body. The undoped stacks' and crystalline oxides' values were calculated beforehand in the DFT code, with the same PAW files. A threshold shift is the vacuum step of a blank, which is the same stack with a layer of HfO₂, less this stack's. The blank's layer has as many cations as this one. What HSE06 adds to the blank is taken from a blank with eight. No cell was tested for whether bonds still join the silica to the hafnia.", "check_against_measurements": "At this dose the method failed its check. With La, Al and Y, mean shifts from the blank were 0.165 V off, where predicting no shift gives 0.166, though the three came out in the measured order. From the stack with no layer, which wasn't the check's zero, they were 0.05 V off. The measured values were interpolated or scaled from other doses, and the other elements and quantities are unchecked at this one. No measured shift was compared for Ba.", "limits": "There is no silicon channel, gate metal or fixed charge, and the layer was put at the interface by hand. The potentials have no explicit long-range electrostatics. PET-MAD's energies favour large dipoles more than r²SCAN's do, so it probably exaggerates differences between layers. The slab's free faces can set its gap. The melt's height is fixed by an assumed volume for each oxide, which the added thickness mostly repeats.", "note": "This is one small glass. Its step scatters from glass to glass by 0.6 to 1.2 V, depending on the layer, so only the mean of many is a prediction. A state's shares are as the DFT code divides it among the atoms, and another division would give other shares.", "zero_of_the_shifts": "The blank only adds HfO₂ to HfO₂, which should shift nothing, yet its vacuum step lies 0.21 ± 0.05 V from that of the stack with no layer, for an unknown cause. So the zero of these shifts is unsure by about that much, and those from the blank were mostly more negative than the measured ones.", "threshold_shift_of_all_cells_V": {"mean": -0.871, "standard_error": 0.087, "cells": 127, "mean_from_the_stack_with_no_layer": -0.658}, "r2SCAN": {"vacuum_step_hafnia_less_silica_eV": -1.015, "slab_gap_eV": 4.228, "highest_filled_state_shares": {"O": 0.95, "Si": 0.0, "Hf": 0.05, "Ba": 0.0}, "lowest_empty_state_shares": {"O": 0.59, "Si": 0.04, "Hf": 0.22, "Ba": 0.15}, "threshold_shift_V": -0.837, "largest_force_left_eV_per_angstrom": 0.069, "dopants": {"Ba": {"effective_coordination_number": 5.15, "oxygen_bond_angstrom": 2.745, "share_of_its_oxygens_on_Si": 0.61, "share_of_its_oxygens_on_Hf": 0.56}}, "Si_O_Si_bridges": 45, "oxygens_on_one_Si": 7, "O_O_bonds": 0}, "structure_from_the_learned_potentials": {"cell_angstrom": [10.5, 10.5, 28.0], "elements": "O O O O Si O Si O O O O O Si O O Si Si Si O Si Si O O O Si O Si O O Si O O O Si O O O O O Si Si O O Si O O O O O Si Si O O O O O O Si Si O Si O O O Si Si O O Si O O Si O O Hf Hf O O O O O O O O O Hf Hf O Hf O Hf Hf Hf Hf O O Hf O Hf O O O O O O O O Hf Hf O Hf Hf Hf O O O Hf O O O O O O Hf O Hf O O O O O O Hf Hf O O O Hf O O O O Hf Hf Ba Ba Ba O O Ba O O", "tags": "10110000110111101011100100001110110111110001000101110100000011100101001011211212112221121211122221221211121222221122222121121111121221211112221211111111", "positions_angstrom": [[2.803, 7.465, 10.464], [8.443, 6.073, 7.756], [6.584, 1.914, 9.784], [5.748, 0.33, 11.948], [9.724, 2.888, 8.237], [2.887, 0.908, 7.941], [4.263, 3.494, 6.909], [10.034, 6.24, 5.746], [0.59, 9.268, 10.156], [0.349, 0.042, 13.27], [4.219, 4.968, 6.242], [9.188, 6.482, 10.241], [3.597, 1.768, 9.184], [5.404, 6.979, 10.161], [0.761, 6.324, 11.878], [7.697, 0.242, 5.767], [0.353, 1.652, 13.533], [8.454, 5.959, 6.122], [9.357, 0.187, 11.348], [3.809, 5.501, 13.791], [4.03, 3.866, 11.245], [3.634, 6.554, 8.104], [2.22, 6.694, 5.94], [0.108, 2.343, 12.051], [1.938, 1.7, 6.855], [7.77, 4.581, 5.532], [6.352, 8.117, 6.026], [4.83, 7.526, 5.882], [5.673, 3.73, 11.392], [5.908, 0.546, 10.385], [8.126, 2.732, 11.635], [3.028, 2.708, 6.153], [8.898, 8.779, 8.856], [8.789, 5.379, 9.148], [8.655, 2.882, 7.05], [9.41, 1.954, 9.514], [3.074, 6.74, 13.039], [3.693, 4.153, 12.83], [3.349, 2.442, 10.736], [9.395, 1.775, 11.116], [7.491, 9.409, 8.41], [9.236, 10.458, 5.323], [0.541, 7.594, 7.84], [0.11, 9.571, 11.781], [6.641, 9.567, 5.294], [3.904, 3.24, 8.502], [10.012, 4.357, 8.872], [6.777, 9.803, 9.801], [6.643, 8.289, 7.609], [3.956, 6.561, 9.711], [6.98, 3.256, 10.57], [3.064, 5.036, 15.178], [7.672, 0.173, 7.401], [9.548, 8.32, 12.176], [0.144, 10.117, 7.608], [0.609, 8.67, 5.439], [5.844, 3.1, 6.738], [0.024, 8.908, 8.688], [0.727, 7.261, 6.24], [7.322, 1.73, 5.214], [9.683, 6.697, 11.781], [1.765, 2.209, 14.17], [3.569, 5.075, 10.333], [1.306, 0.767, 5.683], [0.179, 10.134, 5.978], [2.069, 7.323, 11.884], [0.671, 2.4, 7.656], [8.602, 6.03, 12.716], [3.73, 6.478, 6.506], [7.495, 7.1, 5.48], [4.516, 0.517, 9.589], [7.357, 3.101, 6.121], [2.369, 3.745, 17.268], [0.188, 2.757, 16.916], [7.41, 7.016, 22.357], [1.031, 3.186, 18.697], [7.74, 6.187, 18.413], [8.558, 1.766, 22.785], [2.094, 1.314, 18.619], [8.884, 3.517, 20.972], [10.463, 5.071, 18.871], [10.157, 8.758, 19.221], [3.307, 5.262, 22.783], [0.91, 3.513, 20.78], [0.871, 8.765, 22.738], [3.724, 0.04, 18.562], [8.87, 1.777, 16.575], [8.559, 8.764, 22.786], [6.328, 3.017, 18.463], [6.158, 3.518, 20.773], [0.444, 10.476, 18.599], [1.282, 3.72, 15.518], [1.13, 7.302, 18.647], [7.41, 3.516, 22.359], [3.313, 8.769, 22.782], [6.117, 8.767, 22.727], [4.749, 8.768, 21.252], [10.297, 4.928, 15.422], [10.001, 8.766, 21.263], [3.312, 1.766, 22.781], [6.872, 8.479, 17.204], [3.629, 3.516, 20.964], [6.101, 9.115, 14.752], [5.344, 6.001, 14.099], [2.07, 9.19, 18.276], [3.634, 7.016, 20.972], [5.27, 3.539, 16.956], [4.749, 1.768, 21.252], [7.413, 0.015, 22.359], [0.868, 1.767, 22.74], [10.001, 1.767, 21.264], [2.163, 3.514, 22.362], [6.435, 10.318, 16.558], [8.116, 3.642, 17.211], [8.882, 7.019, 20.967], [6.113, 5.267, 22.729], [2.163, 7.016, 22.363], [6.16, 7.014, 20.771], [0.912, 7.019, 20.778], [5.116, 5.237, 19.049], [3.633, 0.019, 20.965], [4.508, 0.191, 16.722], [7.428, 1.034, 15.332], [2.167, 0.016, 22.364], [9.878, 0.038, 16.886], [6.058, 7.135, 18.664], [10.486, 7.103, 17.07], [10.068, 1.788, 19.158], [4.84, 1.735, 19.128], [0.865, 5.27, 22.731], [2.663, 6.187, 18.318], [8.555, 5.269, 22.782], [4.746, 5.266, 21.254], [3.93, 5.047, 17.312], [6.117, 1.769, 22.726], [5.007, 6.719, 16.872], [9.748, 2.199, 14.592], [9.152, 5.524, 17.208], [4.818, 8.842, 19.125], [8.886, 0.016, 20.973], [0.911, 0.015, 20.783], [6.16, 0.015, 20.772], [6.271, 7.292, 15.479], [9.997, 5.269, 21.258], [9.936, 8.508, 15.084], [4.323, 0.945, 13.866], [7.915, 4.136, 14.09], [8.024, 6.443, 15.605], [7.238, 1.255, 17.879], [6.656, 8.078, 11.866], [7.532, 4.449, 9.65], [1.546, 8.772, 12.373]]}, "structure_after_r2SCAN": {"cell_angstrom": [10.5, 10.5, 28.0], "elements": "O O O O Si O Si O O O O O Si O O Si Si Si O Si Si O O O Si O Si O O Si O O O Si O O O O O Si Si O O Si O O O O O Si Si O O O O O O Si Si O Si O O O Si Si O O Si O O Si O O Hf Hf O O O O O O O O O Hf Hf O Hf O Hf Hf Hf Hf O O Hf O Hf O O O O O O O O Hf Hf O Hf Hf Hf O O O Hf O O O O O O Hf O Hf O O O O O O Hf Hf O O O Hf O O O O Hf Hf Ba Ba Ba O O Ba O O", "tags": "10110000110111101011100100001110110111110001000101110100000011100101001011211212112221121211122221221211121222221122222121121111121221211112221211111111", "positions_angstrom": [[2.617, 7.272, 10.417], [8.443, 6.073, 7.756], [6.508, 1.884, 9.787], [5.6, 0.227, 11.931], [9.724, 2.888, 8.237], [2.887, 0.908, 7.941], [4.263, 3.494, 6.909], [10.034, 6.24, 5.746], [0.606, 9.276, 10.146], [0.427, -0.034, 13.164], [4.219, 4.968, 6.242], [9.186, 6.446, 10.247], [3.615, 1.748, 9.161], [5.271, 7.107, 10.217], [0.68, 6.217, 11.991], [7.697, 0.242, 5.767], [0.371, 1.567, 13.42], [8.454, 5.959, 6.122], [9.32, 0.115, 11.337], [3.712, 5.345, 13.734], [4.021, 3.791, 11.222], [3.634, 6.554, 8.104], [2.22, 6.694, 5.94], [0.107, 2.269, 11.955], [1.938, 1.7, 6.855], [7.77, 4.581, 5.532], [6.352, 8.117, 6.026], [4.83, 7.526, 5.882], [5.663, 3.687, 11.423], [5.85, 0.497, 10.389], [8.108, 2.653, 11.596], [3.028, 2.708, 6.153], [8.9, 8.772, 8.854], [8.772, 5.358, 9.147], [8.655, 2.882, 7.05], [9.38, 1.913, 9.473], [3.064, 6.672, 13.026], [3.529, 4.067, 12.74], [3.338, 2.379, 10.692], [9.366, 1.696, 11.065], [7.491, 9.409, 8.41], [9.236, 10.458, 5.323], [0.541, 7.594, 7.84], [0.1, 9.503, 11.752], [6.641, 9.567, 5.294], [3.904, 3.24, 8.502], [10.012, 4.357, 8.872], [6.789, 9.807, 9.802], [6.643, 8.289, 7.609], [3.902, 6.531, 9.714], [6.948, 3.213, 10.565], [2.924, 4.915, 15.101], [7.672, 0.173, 7.401], [9.559, 8.258, 12.161], [0.144, 10.117, 7.608], [0.609, 8.67, 5.439], [5.844, 3.1, 6.738], [0.024, 8.908, 8.688], [0.727, 7.261, 6.24], [7.322, 1.73, 5.214], [9.617, 6.628, 11.808], [1.804, 2.057, 14.025], [3.657, 5.009, 10.282], [1.306, 0.767, 5.683], [0.179, 10.134, 5.978], [2.003, 7.183, 11.888], [0.671, 2.4, 7.656], [8.482, 6.014, 12.708], [3.73, 6.478, 6.506], [7.495, 7.1, 5.48], [4.497, 0.455, 9.533], [7.357, 3.101, 6.121], [2.324, 3.359, 17.052], [-0.051, 2.842, 16.862], [7.39, 6.655, 22.184], [1.029, 2.867, 18.539], [7.758, 5.933, 18.229], [8.538, 1.406, 22.612], [2.089, 0.986, 18.433], [8.864, 3.157, 20.799], [10.391, 4.777, 18.813], [10.148, 8.409, 19.039], [3.288, 4.902, 22.609], [0.89, 3.153, 20.606], [0.851, 8.405, 22.564], [3.732, -0.303, 18.353], [8.868, 1.451, 16.533], [8.539, 8.404, 22.612], [6.232, 2.747, 18.268], [6.138, 3.158, 20.599], [0.495, 10.122, 18.463], [1.16, 3.532, 15.359], [1.113, 6.942, 18.506], [7.39, 3.156, 22.185], [3.294, 8.409, 22.608], [6.097, 8.407, 22.553], [4.73, 8.408, 21.078], [10.214, 4.775, 15.179], [9.981, 8.406, 21.09], [3.293, 1.406, 22.608], [6.821, 8.231, 17.001], [3.609, 3.156, 20.791], [5.993, 8.782, 14.528], [5.269, 5.71, 14.028], [2.085, 8.81, 18.111], [3.614, 6.656, 20.799], [5.15, 3.206, 16.764], [4.729, 1.408, 21.078], [7.393, -0.346, 22.185], [0.849, 1.407, 22.566], [9.981, 1.407, 21.091], [2.143, 3.154, 22.188], [6.389, 10.02, 16.272], [7.939, 3.338, 17.065], [8.862, 6.659, 20.793], [6.093, 4.906, 22.556], [2.143, 6.656, 22.189], [6.14, 6.654, 20.597], [0.892, 6.658, 20.605], [5.142, 4.854, 18.852], [3.613, -0.342, 20.792], [4.428, -0.161, 16.49], [7.75, 0.47, 15.175], [2.148, -0.345, 22.19], [10.065, -0.176, 16.708], [6.049, 6.799, 18.501], [10.484, 6.725, 16.932], [10.061, 1.444, 18.95], [4.816, 1.374, 18.949], [0.845, 4.91, 22.557], [2.585, 5.694, 18.283], [8.535, 4.908, 22.608], [4.727, 4.905, 21.08], [3.855, 4.72, 17.136], [6.097, 1.408, 22.552], [4.943, 6.414, 16.751], [9.832, 2.108, 14.533], [9.163, 5.116, 17.101], [4.805, 8.495, 18.95], [8.866, -0.344, 20.799], [0.892, -0.345, 20.609], [6.141, -0.345, 20.599], [6.203, 6.985, 15.352], [9.977, 4.909, 21.084], [9.694, 8.23, 15.103], [3.615, -0.018, 13.552], [7.831, 3.958, 14.004], [7.926, 6.125, 15.528], [7.158, 0.936, 17.63], [6.682, 8.11, 11.863], [7.519, 4.414, 9.651], [1.583, 8.683, 12.332]]}, "run_times": ["melt and quench of 2 cells with the learned potential PET-MAD, 64 runs (152 atoms): 2,449 to 5,325 s each on 4 vCPUs (AMD EPYC, Intel Xeon).", "r²SCAN relaxation, 127 runs (152 atoms): 85 to 1,193 s each on 16 vCPUs (AMD EPYC, Intel Xeon).", "HSE06 single point, 4 runs (152 atoms): 328 to 542 s each on 16 vCPUs (AMD EPYC)."]}